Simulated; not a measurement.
{"formula": "Tl2HfCl6", "space_group": "Fm-3m", "property": "refractive index and optical absorption", "method": {"name": "r²SCAN+rVV10 by independent particles, moved to HSE06's gap, without excitons, local fields, phonons or spin–orbit coupling", "program": "dft", "known_error": "In our tests on 54 crystals with direct gaps over 1.2 eV, it missed the refractive index measured below the gap by 3% on average, while Abbe numbers were about a quarter too high, and absorption near the edge was often only half the measured."}, "notes": ["If p, d or f levels of Tl form a band edge, spin–orbit coupling mixes them, which can brighten a weak or forbidden transition, though not one that parity forbids.", "The onsets rest on HSE06's gap, which is too narrow in such halides, and leave out excitons, which lower a real edge and so take back part of that error. In our tests on five, that gap lay from 1.5 eV under the measured edge of absorption to 0.3 above it.", "In our tests on five halides of Tl or Pb, HSE06's gap with the coupling was 0.4 to 1.0 eV narrower than the measured one.", "The remaining notes are on the crystal's structure and ground state.", "The gap of a halide in r²SCAN+rVV10 is typically 25 to 35% too narrow, by our tests."], "caution": "Some of these results are doubtful; see the notes after them.", "structure": {"cell": {"a": 9.894}, "sites": [["Tl", "8c", 0.25, 0.25, 0.25], ["Hf", "4a", 0, 0, 0], ["Cl", "24e", 0.247, 0, 0]], "relaxed_in": "r²SCAN+rVV10", "starting_structure": "a calculated one, made by putting other elements into a structure from the Materials Project or the Crystallography Open Database and relaxing it with the learned potential PET-OMat"}, "values": {"refractive_index_at_long_wavelengths": 1.98, "electronic_permittivity": 3.93, "refractive_index_at_589_nm": 2.03, "abbe_number": 28, "onset_of_direct_absorption_at_1_per_μm_eV": 5.38, "onset_above_band_gap_eV": 0.36, "onset_of_direct_absorption_at_10_per_μm_eV": 5.59, "direct_absorption_at_589_nm_per_μm": 0, "efficiency_of_an_ideal_solar_cell_0.5_μm_thick_by_direct_absorption_percent": 0.0}, "ground_state": {"method": "r²SCAN+rVV10", "program": "dft", "energy_above_hull_meV_per_atom": 0, "magnetic_order": "none"}, "notes_on_the_results": {"notes": ["Every transition is moved up by 0.91 eV, which makes the least direct gap 5.25 eV, as in HSE06. The band gap in HSE06 is 5.01 eV, and without phonons nothing is absorbed between the two.", "The transition across r²SCAN+rVV10's least direct gap, at Γ, is forbidden or nearly so: its Kane energy 2|p|²/m is under 0.01 eV. The first transition at that point whose mean Kane energy is 1 eV or more lies 0.35 eV higher.", "Up to 12 eV, the mean ε₂, smoothed by 0.1 eV, has 5 peaks, of which the lowest in energy and the most prominent are 6.8 at 5.9 eV, 6.5 at 7.5 eV, 4.5 at 9.3 eV and 3.4 at 11.5 eV.", "Spin–orbit coupling, which is left out, narrows the least direct gap by 0.28 eV, and may move the onsets by as much."]}, "run_times": {"this_property": ["HSE06 single point with band energies (9 atoms, 3×3×3 k-mesh, bands at 3 k-points): 8 s on 16 vCPUs (AMD EPYC).", "r²SCAN+rVV10 single point with independent-particle optics (9 atoms, 4×4×4 k-mesh, 96 bands, k·p interpolation between the k-points): 22 s on 4 vCPUs (Intel Xeon).", "r²SCAN+rVV10 single point with independent-particle optics (9 atoms, 4×4×4 k-mesh, 1 k-point for the optics, 27 empty bands): 16 s on 4 vCPUs (Intel Xeon).", "Together these used 4.7 vCPU-minutes."]}}